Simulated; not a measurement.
{"material": "amorphous Be₀.₉Ta₀.₁O₁.₁₅ on 4H-SiC", "family": "amorphous insulators on GaN and silicon carbide", "design": {"channel": "4H-SiC", "host": "Be", "guest": "Ta", "share": 0.1, "nitrogen": 0}, "what": "one periodic stack of amorphous Be₀.₉Ta₀.₁O₁.₁₅ and 4H-SiC(0001), with two interfaces", "formula": "Be54Ta6C120H24O81Si120", "method": "Quenched from the melt with the learned potential PET-MAD, and partly relaxed in r²SCAN with the channel's inner planes held. The barriers use this stack's line-up, HSE06 edges for the channel, and dielectric-dependent PBE0 edges for the vibrating glass. The channel is two mirrored halves, whose backs are capped with hydrogen and face each other across a gap.", "check_against_measurements": {"summary": "Barriers for holes were compared with 18 photoemission values from three groups, mostly of simple oxides on GaN. A change of insulator within one group's values was 0.63 eV off, against 1.03 eV for predicting no change, but among the metal oxides alone it was hardly better than predicting no change. Barriers for electrons failed the same check (1.6 eV off, no better than no change), and oxynitrides, the interface's own dipole and the other properties are unchecked.", "properties": {"barrier for holes": {"bar": "missed, with an error in a change of 0.63 eV, where 0.5 was allowed and predicting no change gives 1.03", "least_change_taken_as_resolved": "0.65 eV"}}, "failed": {"barrier for electrons": "an error in a change of 1.63 eV, against a bar of 0.50 and 1.60 for predicting no change"}}, "known_limit": "Against 12 measured cases on GaN and SiC, ten of this method's conduction edges were within about 0.8 eV, as often high as low. MgO's was about 3 eV too low, and that of an oxide of Al and Ti 1.5 eV too high. So a change in the barrier for electrons between insulators was no better than predicting none.", "caveats": ["By our own rule, a cell is partly crystallised if its cations' strongest Bragg peak is over half a perfect crystal's. Glassy ones have 0.15 to 0.4 of it, and some lie between.", "The hybrid's gaps of these glasses can miss those of real films by about 2 eV either way. Silica's is 9.9 eV against a measured 8.9 (Afanas'ev and Stesmans, 2000), and MgO's barriers on GaN are 2.3 eV for holes and 0.1 for electrons, against a measured 1.2 and 2.8 (Supardan and colleagues, 2019)."], "quench_ps": 14.7, "partly_crystallised": false, "strongest_bragg_peak_of_the_cations": 0.14, "barriers_ev": {"electrons": 1.802, "holes": 2.645}, "r2scan_gap_at_one_k_point_ev": 2.976, "largest_force_left_ev_angstrom": 0.053, "structure_from_learned_potential": {"lattice_angstrom": [[9.228, 5.328, 0.0], [-9.228, 5.328, 0.0], [0.0, 0.0, 43.766]], "sites_fractional": [["Si", 0.0043, 0.4991, 0.6276], ["Si", 0.1591, 0.8319, 0.6288], ["Si", 0.9981, 0.0019, 0.6274], ["Si", 0.1703, 0.3391, 0.6272], ["Si", 0.3351, 0.6747, 0.6264], ["Si", 0.3353, 0.17, 0.627], ["Si", 0.4958, 0.4983, 0.6245], ["Si", 0.6652, 0.8311, 0.6247], ["Si", 0.502, 0.0015, 0.6254], ["Si", 0.6692, 0.3312, 0.6257], ["Si", 0.8225, 0.6566, 0.6261], ["Si", 0.831, 0.1626, 0.6246], ["C", 0.1647, 0.6689, 0.6127], ["C", 0.3303, 0.9986, 0.6138], ["C", 0.1668, 0.1686, 0.6129], ["C", 0.3321, 0.504, 0.6115], ["C", 0.5017, 0.8365, 0.6107], ["C", 0.5022, 0.3335, 0.6116], ["C", 0.6631, 0.6639, 0.6104], ["C", 0.8334, 0.9983, 0.6112], ["C", 0.6664, 0.1665, 0.6108], ["C", 0.8363, 0.4982, 0.6123], ["C", 0.9935, 0.831, 0.6138], ["C", 0.0008, 0.332, 0.6125], ["Si", 0.166, 0.6673, 0.5693], ["Si", 0.3323, 0.9993, 0.5695], ["Si", 0.1666, 0.1672, 0.5692], ["Si", 0.3328, 0.5008, 0.5686], ["Si", 0.5002, 0.8337, 0.5682], ["Si", 0.5004, 0.3332, 0.5686], ["Si", 0.6661, 0.6661, 0.568], ["Si", 0.8336, 0.9995, 0.5683], ["Si", 0.6664, 0.1666, 0.5681], ["Si", 0.8343, 0.4998, 0.5689], ["Si", 0.9987, 0.8328, 0.5695], ["Si", 0.0006, 0.3335, 0.569], ["C", 0.1667, 0.5, 0.5544], ["C", 0.3333, 0.8333, 0.5544], ["C", 0.1667, 1.0, 0.5544], ["C", 0.3333, 0.3333, 0.5544], ["C", 0.5, 0.6667, 0.5544], ["C", 0.5, 0.1667, 0.5544], ["C", 0.6667, 0.5, 0.5544], ["C", 0.8333, 0.8333, 0.5544], ["C", 0.6667, 1.0, 0.5544], ["C", 0.8333, 0.3333, 0.5544], ["C", 0.0, 0.6667, 0.5544], ["C", 0.0, 0.1667, 0.5544], ["Si", 0.1667, 0.5, 0.5111], ["Si", 0.3333, 0.8333, 0.5111], ["Si", 0.1667, 1.0, 0.5111], ["Si", 0.3333, 0.3333, 0.5111], ["Si", 0.5, 0.6667, 0.5111], ["Si", 0.5, 0.1667, 0.5111], ["Si", 0.6667, 0.5, 0.5111], ["Si", 0.8333, 0.8333, 0.5111], ["Si", 0.6667, 1.0, 0.5111], ["Si", 0.8333, 0.3333, 0.5111], ["Si", 0.0, 0.6667, 0.5111], ["Si", 0.0, 0.1667, 0.5111], ["C", 0.1667, 0.6667, 0.4967], ["C", 0.3333, 0.0, 0.4967], ["C", 0.1667, 0.1667, 0.4967], ["C", 0.3333, 0.5, 0.4967], ["C", 0.5, 0.8333, 0.4967], ["C", 0.5, 0.3333, 0.4967], ["C", 0.6667, 0.6667, 0.4967], ["C", 0.8333, 0.0, 0.4967], ["C", 0.6667, 0.1667, 0.4967], ["C", 0.8333, 0.5, 0.4967], ["C", 0.0, 0.8333, 0.4967], ["C", 0.0, 0.3333, 0.4967], ["Si", 0.1667, 0.6667, 0.4535], ["Si", 0.3333, 0.0, 0.4535], ["Si", 0.1667, 0.1667, 0.4535], ["Si", 0.3333, 0.5, 0.4535], ["Si", 0.5, 0.8333, 0.4535], ["Si", 0.5, 0.3333, 0.4535], ["Si", 0.6667, 0.6667, 0.4535], ["Si", 0.8333, 0.0, 0.4535], ["Si", 0.6667, 0.1667, 0.4535], ["Si", 0.8333, 0.5, 0.4535], ["Si", 0.0, 0.8333, 0.4535], ["Si", 0.0, 0.3333, 0.4535], ["C", 1.0, 0.5, 0.4393], ["C", 0.1667, 0.8333, 0.4393], ["C", 0.0, 0.0, 0.4393], ["C", 0.1667, 0.3333, 0.4393], ["C", 0.3333, 0.6667, 0.4393], ["C", 0.3333, 0.1667, 0.4393], ["C", 0.5, 0.5, 0.4393], ["C", 0.6667, 0.8333, 0.4393], ["C", 0.5, 1.0, 0.4393], ["C", 0.6667, 0.3333, 0.4393], ["C", 0.8333, 0.6667, 0.4393], ["C", 0.8333, 0.1667, 0.4393], ["Si", 1.0, 0.5, 0.396], ["Si", 0.1667, 0.8333, 0.396], ["Si", 0.0, 0.0, 0.396], ["Si", 0.1667, 0.3333, 0.396], ["Si", 0.3333, 0.6667, 0.396], ["Si", 0.3333, 0.1667, 0.396], ["Si", 0.5, 0.5, 0.396], ["Si", 0.6667, 0.8333, 0.396], ["Si", 0.5, 1.0, 0.396], ["Si", 0.6667, 0.3333, 0.396], ["Si", 0.8333, 0.6667, 0.396], ["Si", 0.8333, 0.1667, 0.396], ["C", 0.1667, 0.6667, 0.3816], ["C", 0.3333, 0.0, 0.3816], ["C", 0.1667, 0.1667, 0.3816], ["C", 0.3333, 0.5, 0.3816], ["C", 0.5, 0.8333, 0.3816], ["C", 0.5, 0.3333, 0.3816], ["C", 0.6667, 0.6667, 0.3816], ["C", 0.8333, 0.0, 0.3816], ["C", 0.6667, 0.1667, 0.3816], ["C", 0.8333, 0.5, 0.3816], ["C", 0.0, 0.8333, 0.3816], ["C", 0.0, 0.3333, 0.3816], ["H", 0.1667, 0.6667, 0.3572], ["H", 0.3333, 0.0, 0.3572], ["H", 0.1667, 0.1667, 0.3572], ["H", 0.3333, 0.5, 0.3572], ["H", 0.5, 0.8333, 0.3572], ["H", 0.5, 0.3333, 0.3572], ["H", 0.6667, 0.6667, 0.3572], ["H", 0.8333, 0.0, 0.3572], ["H", 0.6667, 0.1667, 0.3572], ["H", 0.8333, 0.5, 0.3572], ["H", 0.0, 0.8333, 0.3572], ["H", 0.0, 0.3333, 0.3572], ["Si", 0.9977, 0.5036, 0.9996], ["Si", 0.1674, 0.8351, 0.0017], ["Si", 0.0033, 0.0102, 0.9981], ["Si", 0.1735, 0.3391, 0.0001], ["Si", 0.3341, 0.666, 0.9996], ["Si", 0.3371, 0.1635, 0.9995], ["Si", 0.4999, 0.5042, 0.0015], ["Si", 0.6641, 0.8364, 0.0003], ["Si", 0.505, 0.0022, 0.0005], ["Si", 0.6679, 0.3337, 0.0001], ["Si", 0.8279, 0.671, 0.0003], ["Si", 0.8396, 0.178, 0.9985], ["C", 0.1666, 0.6672, 0.0138], ["C", 0.3364, 1.0, 0.0151], ["C", 0.1718, 0.1699, 0.0136], ["C", 0.3343, 0.5025, 0.0157], ["C", 0.4985, 0.8344, 0.0146], ["C", 0.5006, 0.3343, 0.0133], ["C", 0.6649, 0.6711, 0.0158], ["C", 0.8342, 0.0058, 0.0125], ["C", 0.6705, 0.1694, 0.0147], ["C", 0.8314, 0.5034, 0.0141], ["C", 0.9992, 0.8385, 0.0133], ["C", 0.005, 0.3394, 0.014], ["Si", 0.1667, 0.6663, 0.0574], ["Si", 0.3341, 0.0, 0.0579], ["Si", 0.1677, 0.167, 0.0571], ["Si", 0.3332, 0.5004, 0.0581], ["Si", 0.4995, 0.8333, 0.0576], ["Si", 0.4999, 0.3332, 0.0572], ["Si", 0.6663, 0.6675, 0.0581], ["Si", 0.8336, 0.0013, 0.0568], ["Si", 0.6678, 0.167, 0.0576], ["Si", 0.8328, 0.5005, 0.0574], ["Si", 0.9995, 0.8346, 0.0571], ["Si", 0.0008, 0.3344, 0.0573], ["C", 0.1667, 0.5, 0.0718], ["C", 0.3333, 0.8333, 0.0718], ["C", 0.1667, 1.0, 0.0718], ["C", 0.3333, 0.3333, 0.0718], ["C", 0.5, 0.6667, 0.0718], ["C", 0.5, 0.1667, 0.0718], ["C", 0.6667, 0.5, 0.0718], ["C", 0.8333, 0.8333, 0.0718], ["C", 0.6667, 1.0, 0.0718], ["C", 0.8333, 0.3333, 0.0718], ["C", 0.0, 0.6667, 0.0718], ["C", 0.0, 0.1667, 0.0718], ["Si", 0.1667, 0.5, 0.1151], ["Si", 0.3333, 0.8333, 0.1151], ["Si", 0.1667, 1.0, 0.1151], ["Si", 0.3333, 0.3333, 0.1151], ["Si", 0.5, 0.6667, 0.1151], ["Si", 0.5, 0.1667, 0.1151], ["Si", 0.6667, 0.5, 0.1151], ["Si", 0.8333, 0.8333, 0.1151], ["Si", 0.6667, 1.0, 0.1151], ["Si", 0.8333, 0.3333, 0.1151], ["Si", 0.0, 0.6667, 0.1151], ["Si", 0.0, 0.1667, 0.1151], ["C", 0.1667, 0.6667, 0.1295], ["C", 0.3333, 0.0, 0.1295], ["C", 0.1667, 0.1667, 0.1295], ["C", 0.3333, 0.5, 0.1295], ["C", 0.5, 0.8333, 0.1295], ["C", 0.5, 0.3333, 0.1295], ["C", 0.6667, 0.6667, 0.1295], ["C", 0.8333, 0.0, 0.1295], ["C", 0.6667, 0.1667, 0.1295], ["C", 0.8333, 0.5, 0.1295], ["C", 0.0, 0.8333, 0.1295], ["C", 0.0, 0.3333, 0.1295], ["Si", 0.1667, 0.6667, 0.1726], ["Si", 0.3333, 0.0, 0.1726], ["Si", 0.1667, 0.1667, 0.1726], ["Si", 0.3333, 0.5, 0.1726], ["Si", 0.5, 0.8333, 0.1726], ["Si", 0.5, 0.3333, 0.1726], ["Si", 0.6667, 0.6667, 0.1726], ["Si", 0.8333, 0.0, 0.1726], ["Si", 0.6667, 0.1667, 0.1726], ["Si", 0.8333, 0.5, 0.1726], ["Si", 0.0, 0.8333, 0.1726], ["Si", 0.0, 0.3333, 0.1726], ["C", 1.0, 0.5, 0.1868], ["C", 0.1667, 0.8333, 0.1868], ["C", 0.0, 0.0, 0.1868], ["C", 0.1667, 0.3333, 0.1868], ["C", 0.3333, 0.6667, 0.1868], ["C", 0.3333, 0.1667, 0.1868], ["C", 0.5, 0.5, 0.1868], ["C", 0.6667, 0.8333, 0.1868], ["C", 0.5, 1.0, 0.1868], ["C", 0.6667, 0.3333, 0.1868], ["C", 0.8333, 0.6667, 0.1868], ["C", 0.8333, 0.1667, 0.1868], ["Si", 1.0, 0.5, 0.2301], ["Si", 0.1667, 0.8333, 0.2301], ["Si", 0.0, 0.0, 0.2301], ["Si", 0.1667, 0.3333, 0.2301], ["Si", 0.3333, 0.6667, 0.2301], ["Si", 0.3333, 0.1667, 0.2301], ["Si", 0.5, 0.5, 0.2301], ["Si", 0.6667, 0.8333, 0.2301], ["Si", 0.5, 1.0, 0.2301], ["Si", 0.6667, 0.3333, 0.2301], ["Si", 0.8333, 0.6667, 0.2301], ["Si", 0.8333, 0.1667, 0.2301], ["C", 0.1667, 0.6667, 0.2445], ["C", 0.3333, 0.0, 0.2445], ["C", 0.1667, 0.1667, 0.2445], ["C", 0.3333, 0.5, 0.2445], ["C", 0.5, 0.8333, 0.2445], ["C", 0.5, 0.3333, 0.2445], ["C", 0.6667, 0.6667, 0.2445], ["C", 0.8333, 0.0, 0.2445], ["C", 0.6667, 0.1667, 0.2445], ["C", 0.8333, 0.5, 0.2445], ["C", 0.0, 0.8333, 0.2445], ["C", 0.0, 0.3333, 0.2445], ["H", 0.1667, 0.6667, 0.269], ["H", 0.3333, 0.0, 0.269], ["H", 0.1667, 0.1667, 0.269], ["H", 0.3333, 0.5, 0.269], ["H", 0.5, 0.8333, 0.269], ["H", 0.5, 0.3333, 0.269], ["H", 0.6667, 0.6667, 0.269], ["H", 0.8333, 0.0, 0.269], ["H", 0.6667, 0.1667, 0.269], ["H", 0.8333, 0.5, 0.269], ["H", 0.0, 0.8333, 0.269], ["H", 0.0, 0.3333, 0.269], ["Be", 0.5584, 0.8961, 0.9446], ["O", 0.6704, 0.6541, 0.9172], ["O", 0.194, 0.3522, 0.9625], ["O", 0.2579, 0.6464, 0.8223], ["Be", 0.9337, 0.6122, 0.8533], ["Be", 0.4583, 0.8483, 0.678], ["O", 0.0171, 0.5613, 0.8734], ["O", 0.7389, 0.318, 0.7615], ["Be", 0.0318, 0.8975, 0.8393], ["O", 0.7928, 0.6748, 0.9642], ["Be", 0.6731, 0.4422, 0.834], ["O", 0.4334, 0.1546, 0.8156], ["Be", 0.343, 0.6841, 0.9248], ["O", 0.3615, 0.537, 0.9127], ["O", 0.6276, 0.322, 0.8582], ["O", 0.7848, 0.9925, 0.8515], ["Ta", 0.1611, 0.4413, 0.8198], ["O", 0.7363, 0.4843, 0.7164], ["O", 0.9863, 0.2413, 0.7068], ["O", 0.8597, 0.064, 0.9107], ["Be", 0.581, 0.6074, 0.8322], ["Be", 0.0663, 0.6656, 0.9449], ["Be", 0.4665, 0.239, 0.8465], ["Be", 0.4837, 0.0483, 0.81], ["Be", 0.1234, 0.6653, 0.7416], ["O", 0.2435, 0.7695, 0.7187], ["Ta", 0.1383, 0.7755, 0.8918], ["O", 0.8053, 0.3465, 0.9097], ["O", 0.3501, 0.1333, 0.9624], ["O", 0.7744, 0.8214, 0.7579], ["O", 0.4961, 0.5222, 0.9643], ["O", 0.2911, 0.4476, 0.7904], ["O", 0.8144, 0.1422, 0.6616], ["O", 0.6652, 0.7537, 0.8153], ["O", 0.6588, 0.8077, 0.6616], ["Be", 0.7391, 0.4712, 0.6814], ["O", 0.213, 0.4052, 0.8573], ["O", 0.061, 0.3753, 0.9098], ["Be", 0.9219, 0.6524, 0.7973], ["O", 0.3401, 0.6479, 0.9625], ["Be", 0.9393, 0.0724, 0.8329], ["O", 0.5277, 0.5446, 0.7595], ["O", 0.136, 0.8384, 0.6662], ["O", 0.5427, 0.4579, 0.8198], ["O", 0.4769, 0.1953, 0.7248], ["Ta", 0.0211, 0.194, 0.9313], ["Be", 0.6788, 0.1597, 0.6774], ["O", 0.6844, 0.3217, 0.6636], ["O", 0.0305, 0.036, 0.75], ["Be", 0.6399, 0.6685, 0.9512], ["Ta", 0.1016, 0.4379, 0.7002], ["Be", 0.6539, 0.2479, 0.8901], ["O", 0.4845, 0.8334, 0.9138], ["O", 0.3331, 0.3015, 0.7111], ["O", 0.7726, 0.6146, 0.6625], ["O", 0.3851, 0.71, 0.763], ["O", 0.3868, 0.2858, 0.7716], ["Be", 0.9084, 0.0888, 0.6828], ["O", 0.1655, 0.2192, 0.9027], ["Ta", 0.831, 0.2638, 0.7919], ["Be", 0.819, 0.6748, 0.9283], ["O", 0.6423, 0.8239, 0.9625], ["Be", 0.6293, 0.2296, 0.7314], ["O", 0.6664, 0.3101, 0.9628], ["O", 0.0284, 0.8294, 0.8061], ["O", 0.6327, 0.6814, 0.7069], ["Be", 0.8245, 0.1387, 0.7237], ["O", 0.4908, 0.4974, 0.6622], ["Be", 0.522, 0.1697, 0.9471], ["Be", 0.2145, 0.4057, 0.8939], ["Be", 0.0433, 0.9583, 0.7848], ["O", 0.8668, 0.1609, 0.7608], ["Be", 0.3578, 0.805, 0.8368], ["O", 0.0204, 0.4929, 0.6649], ["O", 0.9256, 0.8115, 0.7131], ["O", 0.5159, 0.8465, 0.7094], ["Be", 0.2934, 0.7309, 0.7878], ["Be", 0.3463, 0.152, 0.7884], ["O", 0.2287, 0.9713, 0.9116], ["Be", 0.1676, 0.0301, 0.7411], ["Be", 0.2125, 0.865, 0.6984], ["O", 0.0029, 0.7789, 0.8622], ["O", 0.3447, 0.707, 0.6626], ["O", 0.164, 0.8335, 0.9643], ["O", 0.004, 0.5089, 0.729], ["Be", 0.8895, 0.9171, 0.7299], ["O", 0.3529, 0.8924, 0.8053], ["O", 0.6429, 0.0822, 0.8784], ["Be", 0.1856, 0.1562, 0.8707], ["Be", 0.2375, 0.9815, 0.9465], ["Be", 0.4887, 0.9103, 0.8821], ["O", 0.8088, 0.9859, 0.7103], ["O", 0.9745, 0.2318, 0.8197], ["Be", 0.7689, 0.8471, 0.7921], ["Be", 0.3482, 0.1643, 0.6995], ["Be", 0.0356, 0.9068, 0.6876], ["O", 0.5218, 0.8668, 0.8468], ["O", 0.345, 0.198, 0.6635], ["Be", 0.96, 0.4302, 0.8966], ["O", 0.8634, 0.2157, 0.9612], ["O", 0.9709, 0.7008, 0.9215], ["Be", 0.6348, 0.6467, 0.6729], ["Be", 0.8194, 0.3425, 0.9453], ["O", 0.7088, 0.1744, 0.7121], ["O", 0.5213, 0.0077, 0.9625], ["Be", 0.4517, 0.431, 0.7887], ["O", 0.9924, 0.0095, 0.6656], ["Be", 0.8459, 0.4784, 0.7425], ["O", 0.5131, 0.1772, 0.9127], ["O", 0.2614, 0.5055, 0.7249], ["Be", 0.6375, 0.8123, 0.8465], ["O", 0.8328, 0.5576, 0.826], ["O", 0.848, 0.602, 0.7655], ["O", 0.9772, 0.51, 0.9623], ["O", 0.5658, 0.6577, 0.8638], ["O", 0.1922, 0.6799, 0.9213], ["Be", 0.345, 0.4991, 0.9493], ["Be", 0.3433, 0.355, 0.6784], ["O", 0.9895, 0.448, 0.7995], ["Be", 0.1938, 0.8632, 0.7905], ["O", 0.3388, 0.1792, 0.869], ["Be", 0.9502, 0.0875, 0.7707], ["Be", 0.7708, 0.0513, 0.8834], ["O", 0.5219, 0.0083, 0.6632], ["Be", 0.4199, 0.2951, 0.7377], ["Ta", 0.7118, 0.6351, 0.7401], ["O", 0.066, 0.0521, 0.848], ["O", 0.3136, 0.8519, 0.8689], ["Be", 0.6555, 0.8443, 0.7002], ["Be", 0.3642, 0.556, 0.7565], ["Be", 0.3662, 0.1172, 0.8978], ["Be", 0.5353, 0.6154, 0.897], ["O", 0.0171, 0.0478, 0.9612], ["O", 0.1433, 0.716, 0.7746], ["O", 0.1955, 0.3629, 0.6649], ["O", 0.918, 0.9914, 0.7994], ["O", 0.2031, 0.0027, 0.7088], ["O", 0.216, 0.0101, 0.7745], ["Be", 0.6552, 0.0294, 0.844], ["O", 0.6582, 0.1136, 0.8131], ["Be", 0.3873, 0.7733, 0.7308]]}, "structure_after_r2scan": {"lattice_angstrom": [[9.228, 5.328, 0.0], [-9.228, 5.328, 0.0], [0.0, 0.0, 43.766]], "sites_fractional": [["Si", 0.0045, 0.498, 0.6275], ["Si", 0.16, 0.8312, 0.6286], ["Si", 0.9988, 0.001, 0.6271], ["Si", 0.1705, 0.3377, 0.6269], ["Si", 0.3352, 0.6731, 0.6263], ["Si", 0.336, 0.1693, 0.627], ["Si", 0.496, 0.4971, 0.6244], ["Si", 0.6656, 0.83, 0.6246], ["Si", 0.5021, 0.0, 0.6255], ["Si", 0.6696, 0.33, 0.6257], ["Si", 0.8234, 0.6558, 0.6259], ["Si", 0.8313, 0.1614, 0.6246], ["C", 0.1651, 0.6679, 0.6127], ["C", 0.331, 0.9981, 0.6138], ["C", 0.1674, 0.1675, 0.6129], ["C", 0.3325, 0.5029, 0.6114], ["C", 0.502, 0.8352, 0.6107], ["C", 0.5026, 0.3326, 0.6116], ["C", 0.6636, 0.6631, 0.6105], ["C", 0.8336, 0.9972, 0.6112], ["C", 0.6667, 0.1652, 0.6108], ["C", 0.8367, 0.4974, 0.6123], ["C", 0.994, 0.83, 0.6137], ["C", 0.0006, 0.3308, 0.6125], ["Si", 0.1661, 0.6671, 0.5693], ["Si", 0.3325, 0.9993, 0.5695], ["Si", 0.1666, 0.1669, 0.5692], ["Si", 0.3329, 0.5007, 0.5686], ["Si", 0.5003, 0.8336, 0.5683], ["Si", 0.5006, 0.3331, 0.5686], ["Si", 0.666, 0.6659, 0.568], ["Si", 0.8336, 0.9993, 0.5684], ["Si", 0.6664, 0.1663, 0.5682], ["Si", 0.8344, 0.4997, 0.5689], ["Si", 0.9986, 0.8325, 0.5695], ["Si", 0.0005, 0.3331, 0.569], ["C", 0.1667, 0.5, 0.5544], ["C", 0.3333, 0.8333, 0.5544], ["C", 0.1667, 1.0, 0.5544], ["C", 0.3333, 0.3333, 0.5544], ["C", 0.5, 0.6667, 0.5544], ["C", 0.5, 0.1667, 0.5544], ["C", 0.6667, 0.5, 0.5544], ["C", 0.8333, 0.8333, 0.5544], ["C", 0.6667, 1.0, 0.5544], ["C", 0.8333, 0.3333, 0.5544], ["C", 0.0, 0.6667, 0.5544], ["C", 0.0, 0.1667, 0.5544], ["Si", 0.1667, 0.5, 0.5111], ["Si", 0.3333, 0.8333, 0.5111], ["Si", 0.1667, 1.0, 0.5111], ["Si", 0.3333, 0.3333, 0.5111], ["Si", 0.5, 0.6667, 0.5111], ["Si", 0.5, 0.1667, 0.5111], ["Si", 0.6667, 0.5, 0.5111], ["Si", 0.8333, 0.8333, 0.5111], ["Si", 0.6667, 1.0, 0.5111], ["Si", 0.8333, 0.3333, 0.5111], ["Si", 0.0, 0.6667, 0.5111], ["Si", 0.0, 0.1667, 0.5111], ["C", 0.1667, 0.6667, 0.4967], ["C", 0.3333, 0.0, 0.4967], ["C", 0.1667, 0.1667, 0.4967], ["C", 0.3333, 0.5, 0.4967], ["C", 0.5, 0.8333, 0.4967], ["C", 0.5, 0.3333, 0.4967], ["C", 0.6667, 0.6667, 0.4967], ["C", 0.8333, 0.0, 0.4967], ["C", 0.6667, 0.1667, 0.4967], ["C", 0.8333, 0.5, 0.4967], ["C", 0.0, 0.8333, 0.4967], ["C", 0.0, 0.3333, 0.4967], ["Si", 0.1667, 0.6667, 0.4535], ["Si", 0.3333, 0.0, 0.4535], ["Si", 0.1667, 0.1667, 0.4535], ["Si", 0.3333, 0.5, 0.4535], ["Si", 0.5, 0.8333, 0.4535], ["Si", 0.5, 0.3333, 0.4535], ["Si", 0.6667, 0.6667, 0.4535], ["Si", 0.8333, 0.0, 0.4535], ["Si", 0.6667, 0.1667, 0.4535], ["Si", 0.8333, 0.5, 0.4535], ["Si", 0.0, 0.8333, 0.4535], ["Si", 0.0, 0.3333, 0.4535], ["C", 1.0, 0.5, 0.4393], ["C", 0.1667, 0.8333, 0.4393], ["C", 0.0, 0.0, 0.4393], ["C", 0.1667, 0.3333, 0.4393], ["C", 0.3333, 0.6667, 0.4393], ["C", 0.3333, 0.1667, 0.4393], ["C", 0.5, 0.5, 0.4393], ["C", 0.6667, 0.8333, 0.4393], ["C", 0.5, 1.0, 0.4393], ["C", 0.6667, 0.3333, 0.4393], ["C", 0.8333, 0.6667, 0.4393], ["C", 0.8333, 0.1667, 0.4393], ["Si", 1.0, 0.5, 0.396], ["Si", 0.1667, 0.8333, 0.396], ["Si", 0.0, 0.0, 0.396], ["Si", 0.1667, 0.3333, 0.396], ["Si", 0.3333, 0.6667, 0.396], ["Si", 0.3333, 0.1667, 0.396], ["Si", 0.5, 0.5, 0.396], ["Si", 0.6667, 0.8333, 0.396], ["Si", 0.5, 1.0, 0.396], ["Si", 0.6667, 0.3333, 0.396], ["Si", 0.8333, 0.6667, 0.396], ["Si", 0.8333, 0.1667, 0.396], ["C", 0.1667, 0.6667, 0.3816], ["C", 0.3333, 0.0, 0.3816], ["C", 0.1667, 0.1667, 0.3816], ["C", 0.3333, 0.5, 0.3816], ["C", 0.5, 0.8333, 0.3816], ["C", 0.5, 0.3333, 0.3816], ["C", 0.6667, 0.6667, 0.3816], ["C", 0.8333, 0.0, 0.3816], ["C", 0.6667, 0.1667, 0.3816], ["C", 0.8333, 0.5, 0.3816], ["C", 0.0, 0.8333, 0.3816], ["C", 0.0, 0.3333, 0.3816], ["H", 0.1667, 0.6667, 0.3572], ["H", 0.3333, 0.0, 0.3572], ["H", 0.1667, 0.1667, 0.3572], ["H", 0.3333, 0.5, 0.3572], ["H", 0.5, 0.8333, 0.3572], ["H", 0.5, 0.3333, 0.3572], ["H", 0.6667, 0.6667, 0.3572], ["H", 0.8333, 0.0, 0.3572], ["H", 0.6667, 0.1667, 0.3572], ["H", 0.8333, 0.5, 0.3572], ["H", 0.0, 0.8333, 0.3572], ["H", 0.0, 0.3333, 0.3572], ["Si", 0.9967, 0.5013, 0.9995], ["Si", 0.1659, 0.8319, 0.0016], ["Si", 0.0021, 0.0069, 0.9984], ["Si", 0.1722, 0.3364, 0.0001], ["Si", 0.3331, 0.6634, 0.9996], ["Si", 0.3354, 0.1606, 0.9994], ["Si", 0.4988, 0.5012, 0.0014], ["Si", 0.6633, 0.8337, 0.0003], ["Si", 0.5037, 0.9992, 0.0005], ["Si", 0.6665, 0.3308, 1.0], ["Si", 0.827, 0.6679, 0.0004], ["Si", 0.8384, 0.1749, 0.9986], ["C", 0.166, 0.665, 0.0139], ["C", 0.3351, 0.9973, 0.015], ["C", 0.1706, 0.1675, 0.0136], ["C", 0.3334, 0.5001, 0.0156], ["C", 0.4977, 0.8318, 0.0145], ["C", 0.4995, 0.3319, 0.0131], ["C", 0.6642, 0.6685, 0.0156], ["C", 0.8332, 0.0031, 0.0125], ["C", 0.6692, 0.167, 0.0146], ["C", 0.8304, 0.5007, 0.0141], ["C", 0.9984, 0.8358, 0.0132], ["C", 0.0039, 0.337, 0.0139], ["Si", 0.1666, 0.6658, 0.0573], ["Si", 0.3338, 0.9994, 0.0578], ["Si", 0.1676, 0.1667, 0.0571], ["Si", 0.333, 0.5, 0.058], ["Si", 0.4992, 0.8328, 0.0576], ["Si", 0.4997, 0.3327, 0.0571], ["Si", 0.666, 0.6671, 0.058], ["Si", 0.8332, 0.0007, 0.0567], ["Si", 0.6675, 0.1665, 0.0575], ["Si", 0.8324, 0.4998, 0.0573], ["Si", 0.9992, 0.8341, 0.0571], ["Si", 0.0008, 0.3341, 0.0572], ["C", 0.1667, 0.5, 0.0718], ["C", 0.3333, 0.8333, 0.0718], ["C", 0.1667, 1.0, 0.0718], ["C", 0.3333, 0.3333, 0.0718], ["C", 0.5, 0.6667, 0.0718], ["C", 0.5, 0.1667, 0.0718], ["C", 0.6667, 0.5, 0.0718], ["C", 0.8333, 0.8333, 0.0718], ["C", 0.6667, 1.0, 0.0718], ["C", 0.8333, 0.3333, 0.0718], ["C", 0.0, 0.6667, 0.0718], ["C", 0.0, 0.1667, 0.0718], ["Si", 0.1667, 0.5, 0.1151], ["Si", 0.3333, 0.8333, 0.1151], ["Si", 0.1667, 1.0, 0.1151], ["Si", 0.3333, 0.3333, 0.1151], ["Si", 0.5, 0.6667, 0.1151], ["Si", 0.5, 0.1667, 0.1151], ["Si", 0.6667, 0.5, 0.1151], ["Si", 0.8333, 0.8333, 0.1151], ["Si", 0.6667, 1.0, 0.1151], ["Si", 0.8333, 0.3333, 0.1151], ["Si", 0.0, 0.6667, 0.1151], ["Si", 0.0, 0.1667, 0.1151], ["C", 0.1667, 0.6667, 0.1295], ["C", 0.3333, 0.0, 0.1295], ["C", 0.1667, 0.1667, 0.1295], ["C", 0.3333, 0.5, 0.1295], ["C", 0.5, 0.8333, 0.1295], ["C", 0.5, 0.3333, 0.1295], ["C", 0.6667, 0.6667, 0.1295], ["C", 0.8333, 0.0, 0.1295], ["C", 0.6667, 0.1667, 0.1295], ["C", 0.8333, 0.5, 0.1295], ["C", 0.0, 0.8333, 0.1295], ["C", 0.0, 0.3333, 0.1295], ["Si", 0.1667, 0.6667, 0.1726], ["Si", 0.3333, 0.0, 0.1726], ["Si", 0.1667, 0.1667, 0.1726], ["Si", 0.3333, 0.5, 0.1726], ["Si", 0.5, 0.8333, 0.1726], ["Si", 0.5, 0.3333, 0.1726], ["Si", 0.6667, 0.6667, 0.1726], ["Si", 0.8333, 0.0, 0.1726], ["Si", 0.6667, 0.1667, 0.1726], ["Si", 0.8333, 0.5, 0.1726], ["Si", 0.0, 0.8333, 0.1726], ["Si", 0.0, 0.3333, 0.1726], ["C", 1.0, 0.5, 0.1868], ["C", 0.1667, 0.8333, 0.1868], ["C", 0.0, 0.0, 0.1868], ["C", 0.1667, 0.3333, 0.1868], ["C", 0.3333, 0.6667, 0.1868], ["C", 0.3333, 0.1667, 0.1868], ["C", 0.5, 0.5, 0.1868], ["C", 0.6667, 0.8333, 0.1868], ["C", 0.5, 1.0, 0.1868], ["C", 0.6667, 0.3333, 0.1868], ["C", 0.8333, 0.6667, 0.1868], ["C", 0.8333, 0.1667, 0.1868], ["Si", 1.0, 0.5, 0.2301], ["Si", 0.1667, 0.8333, 0.2301], ["Si", 0.0, 0.0, 0.2301], ["Si", 0.1667, 0.3333, 0.2301], ["Si", 0.3333, 0.6667, 0.2301], ["Si", 0.3333, 0.1667, 0.2301], ["Si", 0.5, 0.5, 0.2301], ["Si", 0.6667, 0.8333, 0.2301], ["Si", 0.5, 1.0, 0.2301], ["Si", 0.6667, 0.3333, 0.2301], ["Si", 0.8333, 0.6667, 0.2301], ["Si", 0.8333, 0.1667, 0.2301], ["C", 0.1667, 0.6667, 0.2445], ["C", 0.3333, 0.0, 0.2445], ["C", 0.1667, 0.1667, 0.2445], ["C", 0.3333, 0.5, 0.2445], ["C", 0.5, 0.8333, 0.2445], ["C", 0.5, 0.3333, 0.2445], ["C", 0.6667, 0.6667, 0.2445], ["C", 0.8333, 0.0, 0.2445], ["C", 0.6667, 0.1667, 0.2445], ["C", 0.8333, 0.5, 0.2445], ["C", 0.0, 0.8333, 0.2445], ["C", 0.0, 0.3333, 0.2445], ["H", 0.1667, 0.6667, 0.269], ["H", 0.3333, 0.0, 0.269], ["H", 0.1667, 0.1667, 0.269], ["H", 0.3333, 0.5, 0.269], ["H", 0.5, 0.8333, 0.269], ["H", 0.5, 0.3333, 0.269], ["H", 0.6667, 0.6667, 0.269], ["H", 0.8333, 0.0, 0.269], ["H", 0.6667, 0.1667, 0.269], ["H", 0.8333, 0.5, 0.269], ["H", 0.0, 0.8333, 0.269], ["H", 0.0, 0.3333, 0.269], ["Be", 0.5553, 0.8898, 0.9449], ["O", 0.6699, 0.6505, 0.9172], ["O", 0.1928, 0.3481, 0.9623], ["O", 0.2597, 0.6407, 0.8222], ["Be", 0.9313, 0.6025, 0.8535], ["Be", 0.4607, 0.8445, 0.6777], ["O", 0.0149, 0.5512, 0.8733], ["O", 0.7407, 0.3132, 0.7616], ["Be", 0.0282, 0.8877, 0.839], ["O", 0.792, 0.6702, 0.9641], ["Be", 0.6681, 0.4328, 0.8343], ["O", 0.4335, 0.1473, 0.8155], ["Be", 0.341, 0.6781, 0.9249], ["O", 0.3599, 0.5317, 0.9126], ["O", 0.6243, 0.3127, 0.8583], ["O", 0.7839, 0.9853, 0.8516], ["Ta", 0.1607, 0.4357, 0.8199], ["O", 0.7407, 0.4813, 0.7161], ["O", 0.9862, 0.2384, 0.7069], ["O", 0.8602, 0.0584, 0.9108], ["Be", 0.5795, 0.6, 0.832], ["Be", 0.0646, 0.6609, 0.945], ["Be", 0.4636, 0.2271, 0.8468], ["Be", 0.4842, 0.0412, 0.8099], ["Be", 0.1259, 0.66, 0.7412], ["O", 0.2456, 0.7669, 0.7185], ["Ta", 0.137, 0.7687, 0.8917], ["O", 0.8036, 0.3377, 0.9097], ["O", 0.3473, 0.1287, 0.9622], ["O", 0.7756, 0.8138, 0.7578], ["O", 0.4949, 0.5188, 0.9641], ["O", 0.29, 0.4423, 0.7902], ["O", 0.8147, 0.1392, 0.6617], ["O", 0.6624, 0.7461, 0.8148], ["O", 0.6589, 0.8054, 0.6617], ["Be", 0.7439, 0.47, 0.6809], ["O", 0.2122, 0.3997, 0.8575], ["O", 0.0609, 0.3694, 0.9098], ["Be", 0.9124, 0.6443, 0.798], ["O", 0.3386, 0.6441, 0.9624], ["Be", 0.9382, 0.0644, 0.8328], ["O", 0.526, 0.5324, 0.7589], ["O", 0.1371, 0.8378, 0.6661], ["O", 0.5404, 0.4503, 0.8195], ["O", 0.4803, 0.1979, 0.7251], ["Ta", 0.0211, 0.1883, 0.9316], ["Be", 0.6796, 0.1563, 0.6775], ["O", 0.6865, 0.3202, 0.6635], ["O", 0.031, 0.0318, 0.7503], ["Be", 0.6394, 0.6647, 0.9514], ["Ta", 0.1026, 0.4341, 0.6996], ["Be", 0.6518, 0.2397, 0.8902], ["O", 0.4828, 0.8266, 0.9138], ["O", 0.334, 0.301, 0.7113], ["O", 0.7732, 0.6128, 0.6624], ["O", 0.389, 0.7055, 0.7627], ["O", 0.3778, 0.2748, 0.7719], ["Be", 0.9078, 0.0842, 0.6826], ["O", 0.1641, 0.2115, 0.9027], ["Ta", 0.8305, 0.2575, 0.7921], ["Be", 0.818, 0.6704, 0.9286], ["O", 0.6411, 0.8196, 0.9624], ["Be", 0.6307, 0.2267, 0.7316], ["O", 0.6642, 0.3053, 0.9626], ["O", 0.0229, 0.8185, 0.8057], ["O", 0.6364, 0.6785, 0.7068], ["Be", 0.825, 0.1345, 0.724], ["O", 0.4909, 0.4963, 0.6623], ["Be", 0.5195, 0.1635, 0.9472], ["Be", 0.2131, 0.4003, 0.894], ["Be", 0.04, 0.9481, 0.7845], ["O", 0.8656, 0.1539, 0.761], ["Be", 0.357, 0.7989, 0.8366], ["O", 0.0193, 0.4903, 0.6649], ["O", 0.9313, 0.8106, 0.7128], ["O", 0.518, 0.8428, 0.7092], ["Be", 0.2962, 0.7251, 0.7875], ["Be", 0.3428, 0.142, 0.7886], ["O", 0.2259, 0.9648, 0.9116], ["Be", 0.1677, 0.0245, 0.7412], ["Be", 0.2135, 0.8627, 0.6983], ["O", 0.0021, 0.7696, 0.8617], ["O", 0.3452, 0.7031, 0.6626], ["O", 0.1623, 0.8285, 0.9641], ["O", 0.0048, 0.505, 0.7289], ["Be", 0.8908, 0.9119, 0.7299], ["O", 0.3532, 0.886, 0.8052], ["O", 0.6418, 0.0747, 0.8785], ["Be", 0.1821, 0.1454, 0.871], ["Be", 0.2347, 0.9765, 0.9466], ["Be", 0.4875, 0.9034, 0.8822], ["O", 0.8103, 0.9819, 0.7105], ["O", 0.9751, 0.2238, 0.8193], ["Be", 0.7675, 0.8407, 0.7918], ["Be", 0.3501, 0.1645, 0.6995], ["Be", 0.0379, 0.9055, 0.687], ["O", 0.5209, 0.8602, 0.8467], ["O", 0.3464, 0.1973, 0.6636], ["Be", 0.959, 0.4228, 0.8969], ["O", 0.8616, 0.211, 0.9611], ["O", 0.9696, 0.6963, 0.9213], ["Be", 0.6366, 0.6446, 0.6726], ["Be", 0.8151, 0.3328, 0.9453], ["O", 0.7086, 0.1696, 0.7123], ["O", 0.5193, 0.0027, 0.9624], ["Be", 0.4468, 0.4211, 0.7888], ["O", 0.9932, 0.0081, 0.6654], ["Be", 0.8489, 0.4751, 0.7424], ["O", 0.5104, 0.1695, 0.9126], ["O", 0.2604, 0.5006, 0.725], ["Be", 0.6349, 0.8044, 0.8461], ["O", 0.8279, 0.5485, 0.8265], ["O", 0.8477, 0.5955, 0.7657], ["O", 0.9773, 0.5074, 0.9622], ["O", 0.5662, 0.6511, 0.8637], ["O", 0.1901, 0.6732, 0.9211], ["Be", 0.3437, 0.495, 0.9495], ["Be", 0.3446, 0.3533, 0.6783], ["O", 0.989, 0.4412, 0.8001], ["Be", 0.1933, 0.8538, 0.7901], ["O", 0.3359, 0.1698, 0.8689], ["Be", 0.9529, 0.0849, 0.7713], ["Be", 0.7699, 0.0438, 0.8837], ["O", 0.5223, 0.005, 0.6633], ["Be", 0.4192, 0.2942, 0.7382], ["Ta", 0.7107, 0.627, 0.7399], ["O", 0.0638, 0.0421, 0.848], ["O", 0.3132, 0.8468, 0.8688], ["Be", 0.6575, 0.8409, 0.7], ["Be", 0.3608, 0.5491, 0.7562], ["Be", 0.3629, 0.1097, 0.8981], ["Be", 0.5346, 0.6114, 0.8972], ["O", 0.0155, 0.0426, 0.9613], ["O", 0.148, 0.7094, 0.7741], ["O", 0.1953, 0.3601, 0.6648], ["O", 0.9164, 0.9834, 0.7995], ["O", 0.2078, 0.0026, 0.7089], ["O", 0.2134, 0.9998, 0.7745], ["Be", 0.655, 0.0226, 0.8441], ["O", 0.6581, 0.1065, 0.8133], ["Be", 0.3896, 0.7699, 0.7306]]}, "definitions": "The barrier for holes is the channel's valence edge less the insulator's, and that for electrons is the insulator's conduction edge less the channel's. By our own rule, the glass's valence edge passes over one filled level for every 20 anions, which in oxides usually puts it 0.2 to 0.7 eV under the highest, and with nitrogen can put it further. Its conduction edge passes over up to as many empty levels that are spread over fewer than ten atoms.", "run_times": ["r²SCAN and HSE06 on the channel's crystal (8 atoms): 8 s on 16 vCPUs (Intel Xeon).", "melt, quench and vibrations of the glass with PET-MAD, 6 runs (139 atoms): 3,179 to 5,063 s each on 4 vCPUs (AMD EPYC).", "r²SCAN relaxation of the glass in the DFT code, 6 runs (139 atoms): 66 to 471 s each on 16 vCPUs (AMD EPYC, Intel Xeon).", "levels of the glass in the DFT code, once with HSE06 and twice with dielectric-dependent PBE0, 6 runs (139 atoms): 142 to 279 s each on 16 vCPUs (AMD EPYC, Intel Xeon).", "melt and quench of the insulator on the channel with PET-MAD, 10 runs (309 atoms): 1,184 to 1,861 s each on 16 vCPUs (AMD EPYC, Intel Xeon).", "r²SCAN relaxation of the stack in the DFT code, 10 runs (405 atoms): 203 to 634 s each on 16 vCPUs (Intel Xeon)."]}